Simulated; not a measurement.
{"formula": "Cu5P", "space_group": "Cmmm", "property": "optical response and colour of a metal", "method": {"name": "r²SCAN", "program": "dft", "known_error": "In our tests on 21 metals, its reflectance near 633 nm missed the measured one by 4 percentage points in the median, but by 19 to 28 in copper, TiN and AuAl₂, and in an earlier test by 38 in VN."}, "notes": ["The spectrum is that of independent particles, without local fields or spin–orbit coupling. The free electrons' damping isn't calculated, but taken as 0.1 eV. The transitions between bands are smeared by 0.1 eV, and their lifetimes, which would smooth peaks and dips, are left out.", "A reflectance is a flat surface's at normal incidence, and the colour is that of its mirror reflection in daylight. They and ε are means over polarisations. The film is free-standing and has that mean ε, and the sunlight is AM1.5G. The sphere is far smaller than the wavelength, and a value for a range is a mean over photon energy.", "r²SCAN puts the filled d bands of Cu too high, so any transitions from them begin too low, in a true metal by some tenths of an eV.", "The lowest plasmon is taken as the first energy at which ε₁ rises through zero with an ε₂ under 2, or under 5 if that zero is sharp. The strongest peak of energy loss can lie far higher. Over 8 eV ε₁ often grazes zero, so the plasmon can be many eV wide, and another zero could have counted. Its energy hasn't been tested against measurement."], "structure": {"cell": {"a": 3.581, "b": 10.832, "c": 3.604}, "sites": [["Cu", "2a", 0, 0, 0], ["Cu", "4i", 0, 0.3318, 0], ["Cu", "4j", 0, 0.1637, 0.5], ["P", "2c", 0.5, 0, 0.5]], "relaxed_in": "r²SCAN", "starting_structure": "a calculated one from the Alexandria database"}, "values": {"unscreened_plasma_energy_of_free_electrons_eV": 6.62, "least_unscreened_plasma_energy_over_polarisations_eV": 6.23, "polarisation_of_plasmon_and_onset": "along a", "lowest_plasmon_eV": 17.33, "interband_onset_eV": null, "reflectance_percent": {"450 nm": 49, "550 nm": 49, "633 nm": 59, "650 nm": 61}, "permittivity_at_633_nm": {"ε1": -5.7, "ε2": 13}, "interband_ε2": {"0.5 eV": 51, "0.75 eV": 33, "1 eV": 23, "1.25 eV": 16, "1.5 eV": 12, "2 eV": 12, "3 eV": 11, "5 eV": 6.8}, "plasmonic_quality_−ε1/ε2_at_633_nm": 0.44, "colour_CIELAB": {"L*": 77, "a*": 6, "b*": 2, "C*": 6}, "sunlight_absorbed_by_an_opaque_piece_percent": 33, "daylight_through_a_10_nm_film_percent": 34, "width_of_hyperbolic_range_eV": 0.0, "absorption_of_a_small_sphere_in_water_um2_per_um3": {"400 to 700 nm": 21, "700 to 1350 nm": 5.0}, "mean_interband_ε2_from_800_to_2500_nm": 25}, "ground_state": {"method": "r²SCAN", "program": "dft", "energy_above_hull_meV_per_atom": 64, "magnetic_order": "none"}, "notes_on_the_results": {"notes": ["The free electrons' plasma energy is 6.62 eV (7.1 along a, 6.5 along b and 6.2 along c). The plasmon is given for light polarised along a, where the crystal conducts best. That polarisation's ε₁ first rises through zero at 2.27 eV, but with an ε₂ of 8.1 that is too damped to count as a plasmon. The lowest zero that is sharp, or has little loss, is the plasmon at 17.33 eV.", "For light polarised along a, the ε₂ of the transitions between bands is already over 1 at 0.3 eV, the lowest energy that is looked at, so no onset is given. A clear window, in which it stays under 1 just above the plasmon, is looked for only where the plasmon lies under 5 eV.", "At 633 nm, depending on the polarisation, it reflects 62% along a, 59% along b and 57% along c, a contrast of 5 points.", "The absorption of a small sphere of it in water has no strong, clear peak between 0.5 and 5 eV, but rises to 66 μm² per μm³ by 5 eV. The sphere's plasmon needs ε₁ near −3.5 and a small ε₂.", "From 2.27 eV to 3.26 eV, ε₁ is negative for one polarisation and positive for another, and that is the widest of several such stretches. But to count as hyperbolic it has to be larger in size than ε₂ in both, and no such range is 0.05 eV wide. Within that stretch it comes nearest at 2.48 eV, where ε is 2.4 + 11i along a, −2.0 + 13i along b and −3.9 + 14i along c."]}, "run_times": {"this_property": ["r²SCAN single point with independent-particle optics (6 atoms, 864 k-points, 432-point k-mesh for the optics, 76 bands, k·p interpolation between the k-points): 52 s on 4 vCPUs (AMD EPYC)."]}}